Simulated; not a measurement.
{"formula": "Y5PTe5", "space_group": "C2/m", "property": "surface energy and work function", "of": {"face": "(2 0 -1)", "terminations": ["Y3PTe2, with Y at 2.82 Å beneath it as cut", "Y, with 3 Te at 0.20 Å beneath it as cut"]}, "method": {"name": "r²SCAN+rVV10 on a slab", "program": "dft", "known_error": "In our r²SCAN tests, work functions were 0.2 eV too low on average and up to 0.7 (37 faces of 16 crystals), and five elements' mean surface energies within 21% of measurement; compounds' are untested."}, "notes": ["The surface stress is rough: in our test on one face of a metal, it went from 0.8 to 1.9 N/m with the mesh and the thickness.", "The cut breaks 7.3 Y–Te (2.99 to 3.19 Å) and 1.8 Y–P (2.82 Å) bonds per nm², for the two new faces together.", "The slab's two sides differ, so its energy and stress are their means, and any pair of numbers is in the order of the terminations.", "The slab is bare and stoichiometric. A learned potential (PET-OMat) chose its cut and starting positions, from which r²SCAN+rVV10 relaxed it, with its middle held. A reconstruction may have been missed, and no other thickness was tried.", "The values leave out spin–orbit coupling."], "structure": {"cell": {"a": 13.502, "b": 6.052, "c": 8.5, "beta": 108.79}, "sites": [["Y", "2a", 0, 0, 0], ["Y", "4i", 0.3449, 0, 0.1562], ["Y", "4i", 0.3465, 0, 0.6872], ["P", "2b", 0, 0.5, 0], ["Te", "2d", 0, 0.5, 0.5], ["Te", "4i", 0.1627, 0, 0.8221], ["Te", "4i", 0.1714, 0, 0.3367]], "relaxed_in": "r²SCAN+rVV10", "starting_structure": "a calculated one from the Alexandria database", "slab": {"atoms": 22, "thickness_A": 12.1, "surface_cell": {"a": 6.05, "b": 9.49, "gamma": 71.4}}}, "values": {"mean_surface_energy_J_per_m2": 0.65, "work_function_eV": [3.14, 3.69], "mean_tensile_surface_stress_averaged_over_directions_N_per_m": 1.0, "outer_atoms_move_out_from_slab_middle_A": [{"Te": {"least": 0.24, "greatest": 0.56}, "Y": -0.1, "P": -0.02}, {"Y": -0.25}]}, "ground_state": {"method": "r²SCAN+rVV10", "program": "dft", "energy_above_hull_meV_per_atom": 30, "magnetic_order": "none"}, "run_times": {"this_property": ["The learned potential PET-OMat, first guess at the structure, which DFT may not use (11 atoms): 7 s on 4 vCPUs (Intel Xeon).", "The learned potential PET-OMat, screening and relaxations of candidate slabs, 3 runs (at most 112 atoms): from 36 s (1 face) to 3.8 min (15 faces) on 16 vCPUs (AMD EPYC), summing to 5.3 min.", "r²SCAN+rVV10 relaxation in a fixed cell, 4 runs (cell with vacuum): from 67 s (44 atoms, 15 k-points, 4 steps) to 2.1 min (44 atoms, 20 k-points, 5 steps) on 16 vCPUs (Intel Xeon), summing to 6.0 min.", "r²SCAN+rVV10 single point, 8 runs: from 64 s (22 atoms, 81 k-points, cell with vacuum) to 3.0 min (44 atoms, 40 k-points, cell with vacuum) on 16 vCPUs (Intel Xeon), summing to 13 min.", "Together these used 6.6 vCPU-hours.", "These runs were for 4 cuts of its faces together."]}}